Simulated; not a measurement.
{"material": "Ga in Ta at 650 K", "family": "solutes at the grain boundaries of liners, plugs and other chip metals", "design": {"metal": "Ta", "solute": "Ga", "kelvin": 650}, "method": "The DFT code. r²SCAN with PAW at 420 eV and Gaussian smearing of 0.2 eV, extrapolated to none, with spin where the host is Co, and a starting spin on solutes that may keep one. One solute lies in a crystal of 96 to 128 atoms, or at one of three high-angle boundaries in a periodic bicrystal of 80 to 112. The learned potential PET-OMat (or PET-MAD, for Ti, and for O and F in Co, Mo and W) picks up to four sites at each, and DFT relaxes them. The boundaries' widths, the harmonic vibrations and the thermal expansion come from such a potential. White and Coghlan's isotherm combines the sites. Each energy is corrected, from DFT's stress, for the strain that the cell would release if the grain could swell or the boundary widen. The boundary's stiffness is the potential's.", "check_against_measurements": {"summary": "No usable free energy of one solute was found measured in any of these metals, so the checks are on others. On fourteen pairs in Cu, Ni, Al, Pt and Nb, the change between two solutes was 0.28 eV off, against 0.46 for predicting no change, and on ten in Fe it was 0.55 against 0.35, mostly since P and S were 1.1 and 0.7 eV too strong, with nearly every large change in the right direction. The measured values were about 0.6 of ours, so the error grows with the strength. Four pairs in hcp metals were checked, which is too few for a verdict. Ca and Y in Mg (−0.37 and −0.25 eV) were near the −0.32 and −0.27 that we derived from single boundaries' profiles (Mouhib 2024, whose own value from the peak is about −0.16, and Robson 2016). Co and Cr in Zr were too strong by 1.2 and 0.5 eV, against tracer diffusion's −0.07 and 0 (Corvalán Moya 2007), and the cause is unchecked. In an as-grown Ru film, which needn't be at equilibrium, one impurity that segregates in our calculation wasn't enriched at the boundaries (Wang and co-workers). Nothing checks the deepest site or the added volume, and the clean boundaries' energies, which the reports print, failed a check against hot metals, by threefold in W and Mo.", "properties": {"free energy of segregation to the boundaries": {"bar": "unchecked", "least_change_taken_as_resolved": "0.7 eV"}}, "failed": {"a clean boundary's energy": "an error in a change of 0.60 in the logarithm, against a bar of 0.30 and 0.50 for predicting no change"}}, "no_result": "A structure did not settle in 25 steps.", "run_times": ["r²SCAN equation of state in the DFT code (1 atoms): 13 s on 16 vCPUs (Intel Xeon).", "vibrations with the learned potential PET-OMat (128 atoms): 99 s on 16 vCPUs (AMD EPYC).", "search for sites, and vibrations, with the learned potential PET-OMat, 4 runs (80 to 128 atoms): 127 to 238 s each on 16 vCPUs (AMD EPYC, Intel Xeon).", "r²SCAN relaxation, 12 runs (80 to 128 atoms): 41 to 2,049 s each on 16 vCPUs (AMD EPYC, Intel Xeon).", "search for the boundary's structure with the learned potential PET-OMat, 3 runs (80 to 108 atoms): 35 to 61 s each on 16 vCPUs (AMD EPYC).", "r²SCAN relaxation, with no result: 3,590 s on 16 vCPUs (AMD EPYC)."]}